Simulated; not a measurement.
{"material": "amorphous Co₈₄B₈Ta₄Zr₄", "nominal_atomic_percent": {"B": 8.0, "Co": 84.0, "Ta": 4.0, "Zr": 4.0}, "how_its_cells_were_made": "The learned potential PET-OMat-S 1.0 cooled 4 melts of about 100 atoms (starting temperature 2600 to 2800 K) at 72 to 77 K/ps, with its pressure corrected to DFT's, to 45% of their starting temperature, and then to 300 K in a few ps. VASP, in r²SCAN at one k-point, with collinear spin from a ferromagnetic start, then relaxed each glass's atoms and volume at 0 K. So fast a quench leaves more disorder than a real glass has, and the composition may really crystallise or unmix.", "cell": "Number 2 of 4. One cell's values scatter about the glass's.", "atoms_in_the_cell": {"B": 8, "Co": 84, "Ta": 4, "Zr": 4}, "structure": {"method": "A learned potential's quench, relaxed in r²SCAN by VASP.", "cubic_cell_side_angstrom": 10.37, "positions_angstrom": {"B": [[3.11, 2.29, 4.25], [0.36, 7.98, 0.64], [3.2, 1.48, 9.19], [3.82, 1.76, 7.52], [6.12, 1.48, 3.49], [2.64, 7.18, 7.27], [6.73, 9.61, 6.01], [6.58, 8.17, 9.81]], "Co": [[5.23, 1.72, 9.27], [8.79, 7.51, 0.57], [2.93, 6.42, 5.15], [1.69, 2.22, 10.25], [1.12, 4.87, 2.26], [8.93, 5.32, 5.71], [7.86, 2.52, 3.2], [8.66, 9.4, 5.07], [3.17, 3.46, 8.64], [5.04, 9.71, 10.23], [5.92, 0.92, 1.47], [7.07, 3.6, 5.58], [5.73, 4.25, 9.19], [2.56, 2.71, 2.26], [2.07, 4.43, 0.31], [5.43, 10.21, 4.62], [9.2, 8.99, 2.56], [7.04, 7.23, 2.12], [7.29, 6.09, 9.84], [1.08, 4.3, 6.54], [7.42, 10.32, 3.22], [5.03, 2.15, 5.01], [4.45, 4.41, 4.61], [5.19, 3.1, 2.67], [3.65, 5.01, 2.14], [0.0, 5.74, 0.03], [0.57, 5.82, 4.47], [4.77, 6.82, 3.43], [1.79, 0.56, 3.55], [2.19, 4.2, 4.2], [3.54, 0.91, 0.86], [3.84, 10.22, 8.14], [1.89, 5.85, 8.74], [5.31, 3.2, 7.12], [1.6, 1.55, 7.72], [5.8, 5.23, 1.23], [5.42, 9.1, 2.53], [10.05, 3.4, 0.87], [1.95, 9.03, 7.24], [3.58, 7.88, 8.97], [9.86, 8.36, 6.73], [1.25, 9.12, 2.06], [6.06, 9.16, 8.14], [0.42, 7.79, 8.98], [5.63, 6.78, 8.51], [7.27, 0.48, 9.62], [8.45, 5.33, 1.39], [5.15, 7.37, 0.62], [1.15, 2.23, 5.22], [3.2, 0.6, 5.73], [4.21, 3.22, 0.49], [9.32, 3.05, 4.97], [9.35, 4.62, 3.28], [0.84, 0.01, 5.8], [10.29, 10.04, 8.12], [5.81, 5.91, 5.69], [3.1, 3.09, 6.18], [7.42, 1.25, 5.31], [3.97, 5.58, 9.99], [7.3, 9.35, 0.99], [8.01, 10.32, 7.41], [3.29, 8.94, 3.82], [9.27, 3.54, 7.26], [5.67, 0.81, 6.94], [9.72, 0.74, 3.93], [4.05, 0.87, 3.1], [9.62, 5.91, 8.06], [0.03, 6.87, 2.29], [0.3, 2.7, 3.02], [7.36, 2.35, 8.05], [3.49, 8.77, 1.4], [8.74, 7.0, 4.03], [6.68, 8.09, 4.35], [9.7, 9.73, 0.21], [7.19, 4.87, 7.53], [2.12, 6.98, 0.58], [0.67, 0.99, 1.49], [8.72, 1.02, 1.53], [2.4, 6.89, 2.93], [0.64, 3.86, 8.83], [8.41, 8.61, 8.97], [0.92, 6.66, 6.61], [8.62, 4.25, 9.4], [9.55, 1.35, 6.53]], "Ta": [[6.82, 5.02, 3.5], [3.98, 5.37, 7.3], [0.75, 8.33, 4.44], [9.64, 1.69, 9.36]], "Zr": [[4.51, 8.34, 6.21], [7.57, 7.4, 6.78], [1.87, 9.83, 9.84], [7.14, 3.02, 0.66]]}}, "density": {"method": "The volume that VASP's r²SCAN gave after the learned potential's quench.", "known_error": "Against 31 measured amorphous metals it was 3% high on average, and its root-mean-square error in a change was 9%.", "g_per_cm3": 9.12}}